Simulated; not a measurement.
{"formula": "CsBi2", "space_group": "Fd-3m", "property": "the elastic constants, and the bulk, shear and Young's moduli, in a hybrid", "method": {"name": "small strains in a hybrid, starting from the crystal as relaxed in r²SCAN0", "program": "dft", "run_in": "r²SCAN0", "as_run": ["There are no reliable elastic constants in r²SCAN0. The stiffness against some strain depends too strongly on the k-mesh. With 125 k-points on the coarse mesh in place of 64, some strain costs next to nothing, or lowers the energy."], "in_general": "The crystal is strained slightly along each independent direction, in the hybrid that relaxed it and its own magnetic order. Each cell's atoms are relaxed on a coarse k-mesh, and r²SCAN's change of stress on a fine one corrects for that, except in a magnetic or correlated insulator, or where a strain nearly closes r²SCAN's gap. The moduli are Hill's means at 0 K. The DFT code relaxes the crystal and each strained cell's atoms, and gives the stresses. Our own scripts combine them and fit the constants.", "caveats": ["Those differ slightly, which adds to the error of any difference between the runs, and can by itself fail a check."]}, "caution": "Some of these results are doubtful; see the notes after them.", "structure": {"origin_choice": 2, "cell": {"a": 9.743}, "sites": [["Cs", "8a", 0.125, 0.125, 0.125], ["Bi", "16d", 0.5, 0.5, 0.5]], "relaxed_in": "r²SCAN0", "starting_structure": "a calculated one from the Materials Project"}, "values": {"bulk_modulus_in_GPa": null, "shear_modulus_in_GPa": null, "Young's_modulus_in_GPa": null}, "notes_on_the_results": {"notes": ["There are no reliable elastic constants in r²SCAN0. The stiffness against some strain depends too strongly on the k-mesh. With 125 k-points on the coarse mesh in place of 64, some strain costs next to nothing, or lowers the energy.", "A linear fit to the stresses all the same gives, in GPa, C₁₁ = 47.8, C₁₂ = 23.0, C₄₄ = 4.7 (atoms relaxed under strains of about 2%). Hill's mean of those gives a bulk modulus of 31.2 GPa and a shear modulus of 7.0 GPa. These numbers may be far off, and don't count as results."]}, "run_times": {"this_calculation": ["r²SCAN relaxation in a fixed cell for the elastic constants, 3 runs (6 atoms, 10×10×10 k-mesh): from 9 s (1 step) to 26 s (3 steps) on 16 vCPUs (AMD EPYC), summing to 61 s.", "r²SCAN0 relaxation in a fixed cell for the elastic constants, 2 runs (6 atoms, 4×4×4 k-mesh, 3 steps): 2.0 to 2.9 min each on 16 vCPUs (AMD EPYC).", "r²SCAN single point for the elastic constants, 4 runs (6 atoms): from 5 s (4×4×4 k-mesh) to 6 s (5×5×5 k-mesh) on 4 vCPUs (AMD EPYC), summing to 22 s.", "r²SCAN single point for the elastic constants, 2 runs (6 atoms, 10×10×10 k-mesh): 8 to 11 s each on 16 vCPUs (AMD EPYC).", "r²SCAN0 single point for the elastic constants, 2 runs (6 atoms, 5×5×5 k-mesh): 60 to 79 s each on 16 vCPUs (AMD EPYC).", "Together these used 2.3 vCPU-hours."]}}